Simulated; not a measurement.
{"formula": "C8H10CdClN5O2S2", "space_group": "P2_1", "property": "electric field gradients and quadrupole couplings", "method": {"name": "r²SCAN+rVV10", "program": "dft", "known_error": "In our tests on 74 crystals, 83 quadrupole couplings of various elements lay typically 10% from the measured ones, and within 25% four times in five, though small ones can be far off."}, "notes": ["The gradients are for atoms at rest. Vzz is the tensor's principal value of largest size. A coupling is the size of eQVzz/h, for the isotope's tabulated quadrupole moment Q (Stone, IAEA, INDC(NDS)-0833, 2021). A site's number counts its element's sites in the structure's order.", "Our tests had no ²H, and no ¹⁴N in a molecule. Where water or a CH₃, NH₃ or NH₄ group turns, a measured coupling is an average, and can be far smaller.", "The remaining notes are on the crystal's structure and ground state.", "The gap in r²SCAN+rVV10 is typically 20 to 30% too narrow, by our tests."], "caution": "Some of these results are doubtful; see the notes after them.", "structure": {"cell": {"a": 6.927, "b": 10.2, "c": 9.261, "beta": 106.72}, "sites": [["Cd", "2a", 0.0765, -0.0009, 0.436], ["C", "2a", 0.0117, 0.7584, 0.9627], ["C", "2a", 0.0399, 0.6641, 0.8663], ["C", "2a", 0.0718, 0.5864, 0.2824], ["C", "2a", 0.084, 0.715, 0.3683], ["C", "2a", 0.2231, 0.5901, 0.8772], ["C", "2a", 0.2819, 0.213, 0.2516], ["C", "2a", 0.3908, 0.4351, 0.7922], ["C", "2a", 0.4059, 0.6051, 0.9817], ["O", "2a", -0.0014, 0.723, 0.4706], ["O", "2a", 0.173, 0.8103, 0.3268], ["N", "2a", 0.0864, 0.4724, 0.3814], ["N", "2a", 0.1271, 0.1392, 0.2545], ["N", "2a", 0.2158, 0.494, 0.7705], ["N", "2a", 0.425, 0.3355, 0.7081], ["N", "2a", 0.4648, 0.2059, 0.3532], ["H", "2a", 0.0209, 0.3924, 0.3218], ["H", "2a", 0.0769, 0.0858, 0.8008], ["H", "2a", 0.1133, 0.793, 0.0671], ["H", "2a", 0.1857, 0.5843, 0.222], ["H", "2a", 0.2349, 0.4499, 0.4271], ["H", "2a", 0.3055, 0.2907, 0.6354], ["H", "2a", 0.4514, 0.6725, 0.0752], ["H", "2a", 0.4727, 0.1508, 0.4466], ["H", "2a", 0.4334, 0.8136, 0.2963], ["H", "2a", 0.4475, 0.7874, 0.6325], ["S", "2a", 0.2307, 0.3181, 0.0969], ["S", "2a", 0.4253, 0.9928, 0.0493], ["Cl", "2a", 0.4243, 0.0138, 0.6303]], "relaxed_in": "r²SCAN+rVV10", "starting_structure": "a measured one from the Crystallography Open Database"}, "values": {"sites": {"Cd": {"Vzz_1e21_V_per_m2": 7.66, "asymmetry": 0.97}, "C1": {"Vzz_1e21_V_per_m2": 1.88, "asymmetry": 0.94}, "C2": {"Vzz_1e21_V_per_m2": -1.75, "asymmetry": 0.18}, "C3": {"Vzz_1e21_V_per_m2": 2.54, "asymmetry": 0.41}, "C4": {"Vzz_1e21_V_per_m2": 4.06, "asymmetry": 0.34}, "C5": {"Vzz_1e21_V_per_m2": -1.72, "asymmetry": 0.2}, "C6": {"Vzz_1e21_V_per_m2": -1.45, "asymmetry": 0.82}, "C7": {"Vzz_1e21_V_per_m2": -1.45, "asymmetry": 0.77}, "C8": {"Vzz_1e21_V_per_m2": 2.02, "asymmetry": 0.82}, "O1": {"Vzz_1e21_V_per_m2": -11.9, "asymmetry": 0.49, "isotope": "17O", "quadrupole_coupling_size_MHz": 7.35, "highest_NQR_line_MHz": 2.11}, "O2": {"Vzz_1e21_V_per_m2": -11.0, "asymmetry": 0.74, "isotope": "17O", "quadrupole_coupling_size_MHz": 6.8, "highest_NQR_line_MHz": 1.88}, "N1": {"Vzz_1e21_V_per_m2": -7.22, "asymmetry": 0.32, "isotope": "14N", "quadrupole_coupling_size_MHz": 3.57, "highest_NQR_line_MHz": 2.96}, "N2": {"Vzz_1e21_V_per_m2": 5.01, "asymmetry": 0.76, "isotope": "14N", "quadrupole_coupling_size_MHz": 2.48, "highest_NQR_line_MHz": 2.33}, "N3": {"Vzz_1e21_V_per_m2": 5.07, "asymmetry": 0.81, "isotope": "14N", "quadrupole_coupling_size_MHz": 2.51, "highest_NQR_line_MHz": 2.39}, "N4": {"Vzz_1e21_V_per_m2": -8.66, "asymmetry": 0.34, "isotope": "14N", "quadrupole_coupling_size_MHz": 4.28, "highest_NQR_line_MHz": 3.58}, "N5": {"Vzz_1e21_V_per_m2": -8.14, "asymmetry": 0.38, "isotope": "14N", "quadrupole_coupling_size_MHz": 4.02, "highest_NQR_line_MHz": 3.4}, "H1": {"Vzz_1e21_V_per_m2": 3.56, "asymmetry": 0.11, "isotope": "2H", "quadrupole_coupling_size_MHz": 0.246, "highest_NQR_line_MHz": 0.191}, "H2": {"Vzz_1e21_V_per_m2": 2.71, "asymmetry": 0.06, "isotope": "2H", "quadrupole_coupling_size_MHz": 0.187, "highest_NQR_line_MHz": 0.143}, "H3": {"Vzz_1e21_V_per_m2": 2.9, "asymmetry": 0.1, "isotope": "2H", "quadrupole_coupling_size_MHz": 0.201, "highest_NQR_line_MHz": 0.155}, "H4": {"Vzz_1e21_V_per_m2": 2.68, "asymmetry": 0.06, "isotope": "2H", "quadrupole_coupling_size_MHz": 0.185, "highest_NQR_line_MHz": 0.142}, "H5": {"Vzz_1e21_V_per_m2": 3.4, "asymmetry": 0.12, "isotope": "2H", "quadrupole_coupling_size_MHz": 0.235, "highest_NQR_line_MHz": 0.183}, "H6": {"Vzz_1e21_V_per_m2": 3.46, "asymmetry": 0.18, "isotope": "2H", "quadrupole_coupling_size_MHz": 0.239, "highest_NQR_line_MHz": 0.19}, "H7": {"Vzz_1e21_V_per_m2": 2.93, "asymmetry": 0.11, "isotope": "2H", "quadrupole_coupling_size_MHz": 0.202, "highest_NQR_line_MHz": 0.157}, "H8": {"Vzz_1e21_V_per_m2": 3.27, "asymmetry": 0.18, "isotope": "2H", "quadrupole_coupling_size_MHz": 0.226, "highest_NQR_line_MHz": 0.18}, "H9": {"Vzz_1e21_V_per_m2": 3.17, "asymmetry": 0.21, "isotope": "2H", "quadrupole_coupling_size_MHz": 0.219, "highest_NQR_line_MHz": 0.176}, "H10": {"Vzz_1e21_V_per_m2": 3.38, "asymmetry": 0.19, "isotope": "2H", "quadrupole_coupling_size_MHz": 0.233, "highest_NQR_line_MHz": 0.186}, "S1": {"Vzz_1e21_V_per_m2": 17.7, "asymmetry": 0.69, "isotope": "33S", "quadrupole_coupling_size_MHz": 29.6, "highest_NQR_line_MHz": 16.0}, "S2": {"Vzz_1e21_V_per_m2": 17.8, "asymmetry": 0.77, "isotope": "33S", "quadrupole_coupling_size_MHz": 29.8, "highest_NQR_line_MHz": 16.3}, "Cl": {"Vzz_1e21_V_per_m2": 5.44, "asymmetry": 0.6, "Vzz_axis": "towards a neighbouring Cd", "isotope": "35Cl", "quadrupole_coupling_size_MHz": 10.7, "highest_NQR_line_MHz": 5.68}}}, "ground_state": {"method": "r²SCAN+rVV10", "program": "dft", "energy_above_hull_meV_per_atom": 170, "magnetic_order": "none"}, "notes_on_the_results": {"notes": ["By Löwdin's projections, Cl's p orbital along the axis of Vzz holds 1.86 electrons, and the two across it 1.92 each on average. These counts move charge from anions to cations, so they compare only between sites with like neighbours, and to about 0.03 electron. In our tests an imbalance of under 0.2 electron followed the gradient poorly.", "Where the asymmetry is near 1, Vzz's sign and axis say little."]}, "run_times": {"this_property": ["r²SCAN+rVV10 single point with electric field gradients (58 atoms, 72 k-points): 23 s on 16 vCPUs (AMD EPYC).", "r²SCAN+rVV10 single point (58 atoms, 72 k-points): 65 s on 16 vCPUs (AMD EPYC).", "Together these used 23 vCPU-minutes."]}}